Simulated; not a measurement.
{"material": "amorphous Si₃₈Al₃₂Y₃₀ oxide", "family": "silicate glasses and oxynitrides", "design": {"base": "Si", "second": "Y", "second_percent": 30, "third": "Al", "third_percent": 32, "fourth": null, "fourth_percent": 0, "nitrogen": 0}, "nominal_atomic_percent": {"Al": 11.9, "O": 62.83, "Si": 14.13, "Y": 11.15}, "method": "One cell of this glass, which learned potentials quenched from the melt and DFT then relaxed. One cell's values scatter about the glass's. Springs kept the hot anions from pairing. So fast a quench leaves more disorder than a real glass has, and the composition may really crystallise or unmix. VASP then calculated the cells in r²SCAN+rVV10 at one k-point, without spin. A cell counts as relaxed if no force is over 0.15 eV/Å. A learned potential proposes how the ions follow a strain or a field, and directions in which it slides are pinned. That can leave one cell's modulus a fifth too high. The moduli are Voigt's averages, an upper bound. Neighbours are counted within 1.32 times the cation's usual distance to its three nearest anions, and their means are over the cations. The mean bond length averages each kind of bond's median. The formation energy is from the elements' crystals and molecules, whose runs had their own cutoff and k-meshes, with no correction. The electrons' responses are plain r²SCAN's. The spectrum is of independent electrons on a finer mesh, with the empty bands raised by HSE06's shift. Tauc's line is fitted where α is 30,000 to 200,000 per cm, and no gap is given where it ends well below the cells' lowest transitions. The index is at 633 nm, from ε∞ in a finite field, with that spectrum's dispersion.", "check_against_measurements": {"summary": "Against measurements on dense films and bulk glasses of oxides and oxynitrides, this method's mean error, and its root-mean-square error in a change, were: density 1% low and 5% (45 cases); Young's modulus 18% low and 21% (29 cases); index 1% high and 3% (34 cases); dielectric constant κ 3% low and 37% (76 cases); Tauc gap 13% low and 23% (31 cases, and 1 with no value). Over amorphous materials of all sorts, they were 1% high and 2% for 50 bond lengths, and 1% high and 13% for 53 coordination numbers. No formation energy or thermal conductivity was compared.", "properties": {"density": {"bar": "met", "least_change_taken_as_resolved": "12%"}, "Young's modulus": {"bar": "missed, with an error in a change of 21% (23% among films), against a bar of 11% and 64% for predicting no change", "least_change_taken_as_resolved": "26%"}, "refractive index": {"bar": "missed, with an error in a change of 4.1% among films, against a bar of 3.5% and 19% for predicting no change", "least_change_taken_as_resolved": "7%"}, "dielectric constant κ": {"bar": "missed, with an error in a change of 37% (45% among films), against a bar of 15% and 90% for predicting no change", "least_change_taken_as_resolved": "57%"}, "Tauc gap": {"bar": "missed, with an error in a change of 23%, against a bar of 9% and 39% for predicting no change", "least_change_taken_as_resolved": "26%"}, "mean bond length": {"bar": "missed, with an error in a change of 2.7% among films, against a bar of 2% and 22% for predicting no change", "least_change_taken_as_resolved": "4%"}, "mean coordination number": {"bar": "missed, with an error in a change of 13% (15% among films), against a bar of 10% and 69% for predicting no change", "least_change_taken_as_resolved": "17%"}}}, "atoms_in_the_cell": {"Al": 12, "O": 61, "Si": 14, "Y": 10}, "density_g_per_cm3": 3.644, "youngs_modulus_gpa": 116.353, "mean_coordination": 4.917, "mean_bond_length_angstrom": 1.96, "formation_energy_ev_per_atom": -3.296, "bulk_modulus_gpa": 85.574, "shear_modulus_gpa": 45.687, "failures": [], "structure_from_the_learned_potential": {"cubic_cell_side_angstrom": 10.597, "positions_angstrom": {"Al": [[10.385, 3.79, 0.64], [5.846, 8.713, 1.517], [6.161, 6.37, 7.599], [0.374, 3.999, 5.119], [0.459, 1.484, 6.765], [0.694, 8.961, 6.693], [0.475, 1.228, 2.784], [5.73, 6.092, 2.724], [1.945, 5.413, 9.97], [8.696, 1.752, 4.799], [3.815, 1.216, 7.207], [4.402, 0.196, 10.22]], "O": [[3.942, 4.483, 5.654], [5.882, 5.862, 9.249], [10.516, 2.404, 8.197], [7.743, 3.016, 5.771], [6.06, 5.61, 1.062], [7.454, 3.543, 2.981], [5.752, 1.335, 10.128], [8.44, 0.443, 5.977], [6.209, 9.706, 5.356], [8.479, 7.606, 5.617], [2.766, 6.706, 4.272], [8.24, 9.4, 3.695], [1.488, 4.816, 1.029], [4.263, 1.433, 5.462], [10.402, 2.341, 5.38], [2.111, 1.612, 3.532], [3.716, 10.54, 8.59], [3.541, 10.061, 3.86], [7.374, 8.152, 0.924], [4.472, 2.578, 8.095], [5.078, 7.712, 2.781], [9.862, 7.877, 10.546], [9.278, 5.085, 1.548], [2.154, 1.604, 7.094], [7.981, 0.486, 0.922], [2.924, 4.778, 8.634], [8.06, 0.998, 8.979], [4.557, 2.069, 3.033], [0.65, 2.5, 1.55], [8.935, 4.503, 7.739], [6.52, 5.002, 6.561], [7.682, 9.172, 7.57], [9.774, 7.567, 3.094], [6.047, 10.168, 2.528], [3.625, 6.363, 10.547], [6.887, 3.152, 8.36], [1.446, 7.6, 1.315], [0.214, 4.59, 9.559], [1.77, 9.26, 10.072], [7.346, 5.989, 3.396], [0.066, 8.988, 5.056], [6.985, 1.26, 4.052], [0.724, 10.175, 2.24], [2.434, 2.586, 9.905], [4.949, 7.519, 7.119], [0.669, 4.544, 6.744], [1.786, 4.405, 4.027], [2.437, 8.604, 6.757], [0.354, 10.487, 7.434], [9.432, 1.304, 3.274], [1.477, 6.953, 9.285], [7.82, 6.833, 8.144], [9.749, 4.761, 4.032], [4.465, 4.916, 3.253], [10.19, 7.928, 7.587], [8.949, 2.798, 0.152], [10.2, 0.324, 10.416], [4.686, 9.146, 0.231], [4.498, 3.858, 10.499], [3.251, 0.713, 0.844], [6.089, 0.714, 7.427]], "Si": [[8.652, 7.89, 7.234], [6.585, 1.624, 8.739], [7.594, 3.908, 7.114], [3.571, 3.41, 9.111], [9.334, 8.346, 4.436], [10.462, 4.02, 8.045], [0.868, 7.939, 10.405], [8.886, 1.224, 10.356], [4.942, 5.454, 10.487], [8.433, 4.846, 3.023], [6.857, 10.242, 3.93], [3.586, 1.092, 4.002], [3.237, 5.145, 4.408], [7.172, 10.344, 6.63]], "Y": [[6.668, 1.849, 1.863], [2.659, 9.419, 1.814], [1.402, 0.724, 9.267], [3.985, 8.295, 5.241], [5.624, 3.347, 4.846], [9.322, 9.426, 1.536], [3.42, 8.12, 8.723], [0.774, 6.117, 2.754], [8.015, 6.486, 10.433], [2.797, 2.855, 1.553]]}}, "structure_relaxed_by_dft": {"cubic_cell_side_angstrom": 10.557, "positions_angstrom": {"Al": [[10.341, 3.761, 0.624], [5.818, 8.674, 1.54], [6.139, 6.356, 7.558], [0.388, 3.973, 5.088], [0.574, 1.525, 6.76], [0.714, 8.942, 6.652], [0.45, 1.218, 2.753], [5.718, 6.058, 2.726], [1.97, 5.379, 9.935], [8.683, 1.737, 4.821], [3.889, 1.151, 7.191], [4.375, 0.166, 10.226]], "O": [[3.965, 4.466, 5.618], [5.823, 5.862, 9.201], [10.5, 2.41, 8.171], [7.736, 3.0, 5.766], [6.057, 5.609, 1.062], [7.37, 3.558, 2.971], [5.687, 1.343, 10.156], [8.399, 0.421, 5.972], [6.179, 9.662, 5.348], [8.432, 7.609, 5.616], [2.74, 6.671, 4.236], [8.219, 9.385, 3.672], [1.487, 4.778, 1.031], [4.243, 1.417, 5.435], [10.398, 2.32, 5.386], [2.074, 1.592, 3.53], [3.73, 10.463, 8.581], [3.513, 10.004, 3.83], [7.336, 8.109, 0.924], [4.578, 2.486, 8.167], [5.065, 7.676, 2.817], [9.802, 7.807, 10.462], [9.241, 5.042, 1.55], [2.252, 1.68, 7.151], [7.927, 0.479, 0.892], [2.976, 4.735, 8.595], [7.889, 1.057, 8.904], [4.526, 2.045, 3.006], [0.643, 2.447, 1.491], [8.939, 4.529, 7.691], [6.525, 5.02, 6.496], [7.613, 9.151, 7.6], [9.715, 7.51, 3.079], [6.02, 10.137, 2.528], [3.589, 6.317, 10.55], [6.867, 3.239, 8.352], [1.407, 7.544, 1.283], [0.237, 4.581, 9.526], [1.753, 9.209, 10.018], [7.328, 5.989, 3.411], [0.073, 8.954, 5.022], [6.949, 1.276, 4.059], [0.671, 10.128, 2.203], [2.447, 2.579, 9.887], [4.944, 7.51, 7.074], [0.711, 4.537, 6.703], [1.792, 4.355, 3.994], [2.448, 8.565, 6.713], [0.444, 10.48, 7.38], [9.381, 1.375, 3.266], [1.487, 6.9, 9.213], [7.793, 6.808, 8.126], [9.708, 4.726, 4.031], [4.437, 4.883, 3.204], [10.153, 7.949, 7.573], [8.9, 2.788, 0.116], [10.082, 0.284, 10.273], [4.647, 9.08, 0.268], [4.519, 3.833, 10.49], [3.182, 0.682, 0.846], [5.988, 0.737, 7.368]], "Si": [[8.611, 7.891, 7.235], [6.392, 1.728, 8.695], [7.591, 3.933, 7.082], [3.603, 3.371, 9.108], [9.291, 8.316, 4.412], [10.453, 4.026, 8.008], [0.849, 7.883, 10.321], [8.783, 1.218, 10.244], [4.925, 5.439, 10.463], [8.396, 4.829, 3.022], [6.832, 10.218, 3.929], [3.561, 1.074, 3.981], [3.229, 5.114, 4.376], [7.119, 10.318, 6.636]], "Y": [[6.636, 1.845, 1.841], [2.611, 9.344, 1.81], [1.396, 0.724, 9.288], [3.998, 8.252, 5.188], [5.642, 3.322, 4.79], [9.253, 9.367, 1.475], [3.422, 8.083, 8.664], [0.771, 6.081, 2.741], [7.986, 6.435, 10.392], [2.787, 2.851, 1.574]]}}, "run_times": ["melt and quench on the learned potential PET-MAD-S 1.6 (with VASP's single points, to correct its pressure), 5 runs (97 to 102 atoms): 5,395 to 7,630 s each on 4 vCPUs (AMD EPYC).", "r²SCAN+rVV10 relaxation in VASP, 6 runs (97 to 102 atoms): 314 to 452 s each on 16 vCPUs (AMD EPYC, Intel Xeon).", "r²SCAN response to a field in VASP, 4 runs (97 to 102 atoms): 807 to 1,491 s each on 16 vCPUs (AMD EPYC, Intel Xeon).", "r²SCAN+rVV10 force constants in VASP, 4 runs (97 to 102 atoms): 415 to 678 s each on 16 vCPUs (AMD EPYC, Intel Xeon).", "r²SCAN+rVV10 elastic constants in VASP, 6 runs (97 to 102 atoms): 510 to 1,025 s each on 16 vCPUs (AMD EPYC, Intel Xeon).", "HSE06 levels in VASP, 4 runs (97 to 102 atoms): 199 to 233 s each on 16 vCPUs (AMD EPYC).", "r²SCAN optical spectrum in VASP, 4 runs (97 to 102 atoms): 461 to 1,022 s each on 16 vCPUs (AMD EPYC, Intel Xeon).", "melt and quench on the learned potential PET-MAD-S 1.6 (102 atoms): 6,738 s on 4 vCPUs (AMD EPYC)."]}